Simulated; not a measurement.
{"material": "amorphous SiO₂/largely crystalline HfO₂ with an oxide layer of 75% La and 25% Sn", "family": "dipole layers between amorphous silica and largely crystalline hafnia", "design": {"dopant": "Sn", "codopant": "La", "share": 75}, "added_cations_1e14_per_cm2": {"La": 5.44, "Sn": 1.81}, "method": "Learned potentials made this structure. NEP89 quenched the two films, and PET-MAD relaxed them, and then, with every mass set to 25 u, melted the middle of the stack at 5000 K, held it at 3200 K for 4.5 ps, cooled it to 1400 K in 9 ps and then to 100 K, and relaxed it. r²SCAN at 500 eV (PAW, Γ point, dipole correction) then relaxed it for up to 12 steps, towards 0.12 eV/Å. Atoms tagged 0 stayed where the potentials put them, and those tagged 2 moved as one body. The undoped stacks' and crystalline oxides' values were calculated beforehand in the DFT code, with the same PAW files. A threshold shift is the vacuum step of a blank, which is the same stack with a layer of HfO₂, less this stack's.", "check_against_measurements": "This method missed its check: for six elements, differences between mean shifts were 0.32 V off, where 0.25 was allowed and predicting no change gives 0.44. That supports a large change's direction, and not its size. The other quantities are unchecked. No measured shift was compared for Sn.", "limits": "There is no silicon channel, gate metal or fixed charge, and the layer was put at the interface by hand. The potentials have no explicit long-range electrostatics. PET-MAD's energies favour large dipoles more than r²SCAN's do, so it probably exaggerates differences between layers. The slab's free faces can set its gap. The melt's height is fixed by an assumed volume for each oxide, which the added thickness mostly repeats.", "note": "This is one small glass. Its step scatters from glass to glass by 0.6 to 1.2 V, depending on the layer, so only the mean of many is a prediction. A state's shares are as the DFT code divides it among the atoms, and another division would give other shares.", "zero_of_the_shifts": "The blank only adds HfO₂ to HfO₂, which should shift nothing, yet its vacuum step lies 0.26 ± 0.05 V from that of the stack with no layer, for an unknown cause. So the zero of these shifts is unsure by about that much, and those from the blank were mostly more negative than the measured ones.", "threshold_shift_of_all_cells_V": {"mean": -0.511, "standard_error": 0.065, "cells": 123, "mean_from_the_stack_with_no_layer": -0.237}, "r2SCAN": {"vacuum_step_hafnia_less_silica_eV": -0.314, "slab_gap_eV": 2.478, "highest_filled_state_shares": {"Si": 0.0, "O": 0.95, "Hf": 0.04, "Sn": 0.0, "La": 0.0}, "lowest_empty_state_shares": {"Si": 0.04, "O": 0.55, "Hf": 0.04, "Sn": 0.34, "La": 0.03}, "threshold_shift_V": -1.059, "largest_force_left_eV_per_angstrom": 0.051, "dopants": {"La": {"effective_coordination_number": 5.02, "oxygen_bond_angstrom": 2.379, "share_of_its_oxygens_on_Si": 0.47, "share_of_its_oxygens_on_Hf": 0.69}, "Sn": {"effective_coordination_number": 5.32, "oxygen_bond_angstrom": 2.033, "share_of_its_oxygens_on_Si": 0.18, "share_of_its_oxygens_on_Hf": 0.82}}, "Si_O_Si_bridges": 39, "oxygens_on_one_Si": 18, "O_O_bonds": 0}, "structure_from_the_learned_potentials": {"cell_angstrom": [10.5, 10.5, 30.0], "elements": "Si Si Si O Si O Si O O O O Si Si Si Si O O Si O Si Si O O Si O Si O O Si O O Si O Si O Si Si O Si Si Si O O O O O O O O Si O O O O Si O O O O O O O O O O O O O O O O O O Hf Hf O O O O O O O O O Hf O O O O O O O O Hf O O O Hf O Hf O O Hf O Hf Hf Hf O O O Hf O O Hf Hf O O Hf O O Hf Hf O O O Hf Hf O O Hf Hf O Hf O O O O Hf Hf O O Hf O O O O O O Sn O O La La La Sn O La La O La O O O O O", "tags": "101111000111011101011101101001101000010001110000010101001001000001010111211112112111222122212111221211221122222222112222112121111211212112121221111111111111111111111", "positions_angstrom": [[4.621, 3.318, 17.163], [4.583, 10.281, 6.417], [4.534, 6.234, 10.76], [2.548, 1.344, 12.45], [2.099, 6.962, 15.486], [8.522, 3.791, 10.366], [7.96, 3.932, 8.803], [3.571, 0.845, 5.659], [2.392, 4.998, 7.921], [4.041, 3.736, 18.667], [5.746, 6.968, 9.926], [10.125, 6.076, 13.678], [2.43, 1.911, 6.176], [8.705, 4.919, 16.236], [4.563, 3.223, 10.693], [2.911, 0.595, 10.074], [4.439, 0.126, 8.02], [1.915, 2.942, 12.134], [9.932, 1.533, 7.675], [9.609, 3.707, 11.613], [9.553, 10.089, 11.117], [4.644, 6.931, 12.183], [4.771, 2.489, 9.198], [2.155, 0.054, 11.418], [5.166, 4.715, 10.792], [3.667, 1.329, 8.821], [3.148, 6.367, 10.011], [2.744, 3.464, 5.748], [8.448, 7.494, 6.974], [8.895, 2.798, 12.72], [2.816, 9.247, 12.045], [3.612, 7.319, 6.704], [1.886, 3.554, 13.583], [7.721, 10.218, 6.235], [0.664, 5.128, 6.055], [2.115, 6.365, 8.752], [6.062, 6.389, 8.442], [8.47, 9.929, 12.326], [2.249, 4.91, 6.296], [8.604, 1.15, 8.529], [9.87, 1.815, 6.071], [3.0, 3.425, 11.022], [1.915, 5.753, 16.596], [8.538, 6.416, 10.278], [9.361, 3.34, 5.734], [0.924, 1.578, 5.607], [7.606, 2.42, 8.344], [9.434, 7.773, 8.252], [8.337, 8.736, 5.933], [9.776, 7.235, 9.7], [4.711, 6.505, 7.582], [5.261, 2.41, 11.943], [7.852, 10.403, 7.848], [0.558, 0.108, 11.46], [9.651, 4.77, 6.478], [9.295, 4.494, 8.05], [0.698, 6.467, 9.527], [6.132, 10.405, 5.89], [3.072, 6.178, 5.648], [9.912, 4.914, 17.281], [4.128, 8.732, 6.118], [7.008, 7.414, 7.668], [8.808, 6.131, 6.143], [6.715, 4.896, 8.432], [2.352, 7.602, 7.714], [1.134, 6.484, 14.193], [8.712, 0.802, 5.492], [1.82, 8.455, 15.976], [2.51, 1.845, 7.803], [8.975, 0.659, 10.028], [9.849, 8.578, 10.621], [0.544, 2.996, 11.27], [8.642, 1.715, 24.435], [3.36, 7.114, 20.238], [8.361, 10.44, 20.323], [7.555, 6.069, 16.402], [4.253, 10.35, 18.67], [8.612, 3.466, 22.48], [9.888, 1.643, 20.858], [1.736, 10.409, 18.791], [0.958, 8.701, 24.508], [4.513, 8.885, 20.876], [5.05, 4.592, 16.225], [4.566, 4.908, 20.825], [4.767, 5.204, 22.964], [8.646, 8.708, 24.444], [8.609, 10.455, 22.488], [3.739, 10.228, 14.461], [5.886, 3.457, 22.668], [3.396, 1.708, 24.447], [8.615, 6.966, 22.479], [2.064, 7.404, 18.675], [0.642, 6.96, 22.679], [2.837, 3.695, 20.357], [7.151, 8.809, 20.595], [4.954, 7.251, 18.888], [3.398, 8.699, 24.435], [7.356, 6.957, 24.061], [2.06, 8.783, 20.727], [10.022, 5.212, 22.966], [6.241, 1.14, 14.265], [9.994, 7.15, 18.754], [7.351, 3.461, 24.061], [3.363, 6.937, 22.487], [0.896, 5.695, 18.508], [7.291, 9.884, 13.967], [10.022, 8.707, 22.977], [3.357, 10.46, 22.49], [3.358, 3.448, 22.481], [3.396, 5.195, 24.441], [10.023, 1.709, 22.973], [0.956, 1.71, 24.503], [0.953, 5.209, 24.499], [7.354, 10.459, 24.069], [5.828, 6.262, 15.403], [9.828, 5.042, 20.728], [0.634, 3.459, 22.682], [2.107, 10.455, 24.078], [6.207, 8.705, 24.492], [0.636, 10.456, 22.695], [5.776, 3.15, 19.835], [5.677, 9.052, 19.219], [6.201, 5.208, 24.49], [3.541, 2.428, 16.358], [8.643, 5.216, 24.431], [0.563, 8.786, 19.342], [3.123, 0.075, 20.373], [5.931, 2.553, 17.819], [0.878, 1.525, 16.853], [2.106, 6.951, 24.071], [4.149, 8.464, 13.41], [7.157, 10.216, 18.533], [4.766, 1.709, 22.97], [9.765, 8.83, 20.865], [6.204, 1.714, 24.494], [7.301, 1.832, 20.316], [9.12, 7.306, 13.488], [4.774, 8.703, 22.968], [0.558, 1.676, 18.894], [5.882, 10.458, 22.684], [9.307, 2.658, 18.547], [2.106, 3.455, 24.069], [5.888, 6.953, 22.67], [7.231, 4.527, 19.905], [1.381, 3.645, 18.708], [5.515, 9.754, 12.486], [8.012, 3.462, 15.99], [9.53, 5.025, 14.788], [8.8, 3.328, 20.375], [10.0, 5.18, 12.279], [3.704, 7.007, 14.908], [8.168, 6.728, 20.165], [7.426, 7.119, 12.038], [2.756, 10.492, 16.658], [4.586, 0.921, 13.118], [4.537, 1.837, 20.807], [8.03, 1.295, 17.14], [1.337, 3.522, 15.844], [2.022, 5.522, 20.323], [7.133, 3.3, 13.837], [2.008, 1.81, 20.414], [8.364, 10.326, 15.429], [6.49, 5.528, 13.761], [6.105, 8.204, 14.45], [9.753, 10.42, 18.817]]}, "structure_after_r2SCAN": {"cell_angstrom": [10.5, 10.5, 30.0], "elements": "Si Si Si O Si O Si O O O O Si Si Si Si O O Si O Si Si O O Si O Si O O Si O O Si O Si O Si Si O Si Si Si O O O O O O O O Si O O O O Si O O O O O O O O O O O O O O O O O O Hf Hf O O O O O O O O O Hf O O O O O O O O Hf O O O Hf O Hf O O Hf O Hf Hf Hf O O O Hf O O Hf Hf O O Hf O O Hf Hf O O O Hf Hf O O Hf Hf O Hf O O O O Hf Hf O O Hf O O O O O O Sn O O La La La Sn O La La O La O O O O O", "tags": "101111000111011101011101101001101000010001110000010101001001000001010111211112112111222122212111221211221122222222112222112121111211212112121221111111111111111111111", "positions_angstrom": [[4.57, 3.484, 16.938], [4.583, 10.281, 6.417], [4.52, 6.29, 10.76], [2.521, 1.429, 12.417], [2.03, 7.17, 15.374], [8.504, 3.834, 10.363], [7.96, 3.932, 8.803], [3.571, 0.845, 5.659], [2.392, 4.998, 7.921], [3.953, 3.971, 18.399], [5.733, 7.001, 9.906], [10.159, 6.239, 13.544], [2.43, 1.911, 6.176], [8.647, 5.156, 16.095], [4.516, 3.275, 10.648], [2.896, 0.611, 10.065], [4.439, 0.126, 8.02], [1.891, 3.019, 12.072], [9.932, 1.533, 7.675], [9.601, 3.797, 11.611], [9.551, 10.118, 11.099], [4.607, 7.037, 12.153], [4.771, 2.489, 9.198], [2.111, 0.129, 11.416], [5.123, 4.764, 10.773], [3.667, 1.329, 8.821], [3.138, 6.402, 10.007], [2.744, 3.464, 5.748], [8.448, 7.494, 6.974], [8.861, 2.964, 12.756], [2.719, 9.299, 12.037], [3.612, 7.319, 6.704], [1.918, 3.693, 13.486], [7.721, 10.218, 6.235], [0.664, 5.128, 6.055], [2.115, 6.365, 8.752], [6.062, 6.389, 8.442], [8.41, 9.943, 12.244], [2.249, 4.91, 6.296], [8.604, 1.15, 8.529], [9.87, 1.815, 6.071], [2.946, 3.464, 10.914], [1.776, 6.01, 16.499], [8.521, 6.483, 10.286], [9.361, 3.34, 5.734], [0.924, 1.578, 5.607], [7.606, 2.42, 8.344], [9.434, 7.773, 8.252], [8.337, 8.736, 5.933], [9.785, 7.257, 9.709], [4.711, 6.505, 7.582], [5.207, 2.488, 11.909], [7.852, 10.403, 7.848], [0.517, 0.2, 11.475], [9.651, 4.77, 6.478], [9.295, 4.494, 8.05], [0.69, 6.462, 9.51], [6.132, 10.405, 5.89], [3.072, 6.178, 5.648], [9.776, 5.146, 17.213], [4.128, 8.732, 6.118], [7.008, 7.414, 7.668], [8.808, 6.131, 6.143], [6.715, 4.896, 8.432], [2.352, 7.602, 7.714], [1.177, 6.662, 14.017], [8.712, 0.802, 5.492], [1.716, 8.681, 15.757], [2.51, 1.845, 7.803], [8.96, 0.684, 10.021], [9.909, 8.634, 10.573], [0.498, 3.024, 11.246], [8.557, 2.016, 24.199], [3.233, 7.414, 20.01], [8.223, 10.743, 20.104], [7.497, 6.302, 16.278], [4.096, 10.633, 18.434], [8.527, 3.767, 22.245], [9.797, 1.95, 20.632], [1.589, 10.707, 18.614], [0.873, 9.002, 24.273], [4.404, 9.177, 20.632], [5.007, 4.72, 15.954], [4.513, 5.157, 20.569], [4.682, 5.505, 22.729], [8.561, 9.009, 24.209], [8.524, 10.756, 22.253], [3.736, 10.343, 14.427], [5.802, 3.758, 22.433], [3.312, 2.009, 24.211], [8.53, 7.267, 22.244], [1.896, 7.658, 18.512], [0.557, 7.261, 22.444], [2.77, 3.948, 20.132], [7.009, 9.119, 20.36], [4.838, 7.555, 18.616], [3.313, 9.0, 24.199], [7.271, 7.258, 23.825], [1.94, 9.074, 20.521], [9.937, 5.513, 22.73], [6.241, 1.278, 14.233], [9.83, 7.46, 18.564], [7.266, 3.762, 23.825], [3.278, 7.238, 22.251], [0.701, 5.949, 18.456], [7.273, 10.014, 13.922], [9.937, 9.008, 22.742], [3.272, 10.762, 22.254], [3.273, 3.749, 22.245], [3.311, 5.496, 24.205], [9.938, 2.01, 22.737], [0.87, 2.011, 24.268], [0.868, 5.51, 24.263], [7.269, 10.76, 23.833], [5.778, 6.45, 15.291], [9.788, 5.332, 20.414], [0.55, 3.76, 22.447], [2.022, 10.756, 23.843], [6.122, 9.006, 24.257], [0.551, 10.758, 22.459], [5.686, 3.449, 19.613], [5.541, 9.359, 18.968], [6.116, 5.509, 24.254], [3.501, 2.574, 16.135], [8.558, 5.517, 24.196], [0.421, 9.079, 19.144], [3.004, 0.361, 20.161], [5.892, 2.781, 17.612], [0.721, 1.813, 16.666], [2.021, 7.252, 23.836], [4.082, 8.59, 13.354], [7.015, 10.532, 18.308], [4.681, 2.01, 22.735], [9.636, 9.138, 20.648], [6.119, 2.015, 24.258], [7.203, 2.133, 20.149], [9.146, 7.45, 13.32], [4.689, 9.004, 22.732], [0.447, 1.972, 18.729], [5.796, 10.759, 22.449], [9.178, 2.91, 18.34], [2.021, 3.756, 23.834], [5.803, 7.254, 22.434], [7.147, 4.827, 19.674], [1.288, 3.9, 18.526], [5.442, 9.883, 12.402], [7.944, 3.721, 15.779], [9.59, 5.274, 14.729], [8.698, 3.63, 20.144], [10.075, 5.267, 12.203], [3.664, 7.184, 14.877], [8.021, 7.041, 19.948], [7.381, 7.359, 11.972], [2.557, 10.745, 16.474], [4.572, 1.036, 13.115], [4.432, 2.14, 20.564], [8.01, 1.522, 16.902], [1.274, 3.803, 15.737], [1.967, 5.78, 20.162], [6.979, 3.51, 13.686], [1.904, 2.089, 20.242], [8.401, 10.394, 15.324], [6.496, 5.751, 13.644], [6.078, 8.367, 14.385], [9.608, 10.707, 18.595]]}, "run_times": ["melt and quench of 2 cells with the learned potential PET-MAD, 64 runs (165 atoms): 2,073 to 5,273 s each on 4 vCPUs (AMD EPYC, Intel Xeon).", "r²SCAN relaxation, 128 runs (165 atoms): 131 to 2,076 s each on 16 vCPUs (AMD EPYC, Intel Xeon).", "HSE06 single point, 4 runs (165 atoms): 405 to 463 s each on 16 vCPUs (AMD EPYC)."]}